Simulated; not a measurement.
{"formula": "GdIr2", "space_group": "Fd-3m", "property": "surface energy and work function", "of": {"face": "(1 1 1)", "terminations": ["half a plane of Gd, with Ir at 0.55 Å beneath it as cut", "half a plane of Gd, with 3 Ir at 1.64 Å beneath it as cut"]}, "method": {"name": "r²SCAN on a slab", "program": "dft", "known_error": "In our r²SCAN tests on four faces of Fe and Ni, work functions were 0.25 to 1.0 eV too low, and Fe's mean surface energy matched measurement; other magnets' are untested."}, "notes": ["The slab was started in the crystal's magnetic order, and no other was tried at the face.", "The surface stress is rough: in our test on one face of a metal, it went from 0.8 to 1.9 N/m with the mesh and the thickness.", "The moments are sizes, for each element's outermost atoms, however deep those lie. Each is within a sphere whose radius is about 0.4 of its atom's shortest bond, so a change in that bond at the face changes the value by that alone.", "The cut leaves half of one plane on each side, and a face that ends in a whole plane can have very different values.", "The cut breaks 36.3 Gd–Ir (3.14 Å), 12.1 Ir–Ir (2.67 Å) and 8.1 Gd–Gd (3.28 Å) bonds per nm², for the two new faces together.", "The slab's two sides differ, so its energy and stress are their means, and any pair of numbers is in the order of the terminations.", "The slab is bare and stoichiometric. A learned potential (PET-OMat, with Tb for Gd) chose its cut and starting positions, from which r²SCAN relaxed it, with its middle held. A reconstruction may have been missed, and no other thickness was tried.", "The values leave out spin–orbit coupling.", "The remaining notes are on the crystal's structure and ground state.", "r²SCAN can choose the wrong magnetic order in a metal."], "caution": "The crystal's structure or ground state is in some doubt; see the notes after the results.", "structure": {"origin_choice": 2, "cell": {"a": 7.565}, "sites": [["Gd", "8a", 0.125, 0.125, 0.125], ["Ir", "16d", 0.5, 0.5, 0.5]], "relaxed_in": "r²SCAN", "starting_structure": "a measured one from the Crystallography Open Database", "slab": {"atoms": 36, "thickness_A": 13.1, "surface_cell": {"a": 5.35, "b": 9.27, "gamma": 90.0}}}, "values": {"mean_surface_energy_J_per_m2": 2.08, "work_function_eV": [3.7, 3.01], "mean_tensile_surface_stress_averaged_over_directions_N_per_m": 2.8, "outer_atoms_move_out_from_slab_middle_A": [{"Gd": -0.21}, {"Gd": -0.23}], "moment_within_spheres_of_topmost_atoms_μB": [{"Gd": 7.16}, {"Gd": 7.11}], "their_moment_within_spheres_in_the_crystal_μB": [{"Gd": 7.11}, {"Gd": 7.11}]}, "ground_state": {"method": "r²SCAN", "program": "dft", "energy_above_hull_meV_per_atom": 0, "magnetic_order": "ferromagnetic"}, "notes_on_the_results": {"notes": ["Another cut of this face gives 2.1 J/m², as the mean of its two sides.", "Another cut of this face gives 2.07 J/m².", "The remaining notes are on the crystal's structure and ground state.", "Spin–orbit coupling takes the ground state's density of states at the Fermi level from 0.45 to 0.67 per eV per atom. So large a change may come from a sharp peak, and is then unreliable."]}, "run_times": {"this_property": ["The learned potential PET-OMat, first guess at the structure, which DFT may not use (6 atoms): 7 s on 4 vCPUs (Intel Xeon).", "The learned potential PET-OMat, screening and relaxations of candidate slabs, 4 runs (at most 96 atoms): from 29 s (1 face) to 92 s (7 faces) on 16 vCPUs, summing to 3.4 min.", "r²SCAN relaxation in a fixed cell, 8 runs (spin-polarised, cell with vacuum): from 64 s (18 atoms, 49 k-points, 6 steps) to 7.1 min (36 atoms, 25 k-points, 6 steps) on 16 vCPUs, summing to 22 min.", "r²SCAN single point, 11 runs (spin-polarised): from 46 s (18 atoms, 121 k-points, cell with vacuum) to 5.4 min (36 atoms, 66 k-points, cell with vacuum) on 16 vCPUs, summing to 35 min.", "r²SCAN single point, 3 runs (6 atoms, spin-polarised): from 2.3 min (1,815 k-points) to 4.6 min (2,200 k-points) on 4 vCPUs (Intel Xeon), summing to 9.6 min.", "Together these used 17 vCPU-hours.", "These runs were for 8 cuts of its faces together."]}}